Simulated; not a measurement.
{"formula": "Li6CrBr8", "space_group": "I4/mmm", "property": "magnetocrystalline anisotropy and orbital moments", "method": {"name": "r²SCAN with spin–orbit coupling, in the projected form, by second variation", "program": "dft", "known_error": "Our tests hardly cover such a crystal, and so don't give its error. r²SCAN has no unique form for spins that can tilt. On 60 random magnets with small cells, in the DFT code but with older PAW data and coarser k-meshes, the spin–orbit part in its multicollinear form, which we trust less, differed from the projected form's by a median of 21%, and had the other sign for 6. In the projected form, second variation came within 10% of self-consistent runs for 56 of the 58 of those that had both."}, "notes": ["The remaining notes are on the crystal's structure and ground state.", "In our tests on five chlorides and bromides, the gap in r²SCAN with a U was up to 1.5 eV too narrow.", "r²SCAN+U can choose the wrong magnetic order, or give one to a crystal that really has none.", "With a U, an order of the d orbitals can distort a crystal far more than it really does."], "caution": "Some of these results are doubtful; see the notes after them.", "structure": {"cell": {"a": 7.68, "c": 11.227}, "sites": [["Li", "4c", 0, 0.5, 0], ["Li", "8f", 0.25, 0.25, 0.25], ["Cr", "2a", 0, 0, 0], ["Br", "4d", 0, 0.5, 0.25], ["Br", "4e", 0, 0, 0.257], ["Br", "8h", 0.2379, 0.2379, 0]], "relaxed_in": "r²SCAN+U (U = 1 eV on Cr)", "starting_structure": "a calculated one from the Alexandria database"}, "values": {"anisotropy_constant_MJ_per_m3": 0.07, "anisotropy_energy_meV_per_magnetic_atom": 0.14, "easy_axis": "c", "direction_is_clear_of_the_known_error": null, "spin_magnetisation_T": 0.14, "orbital_moments_μB": {"spins along c": {"Cr": -0.005}, "spins along a": {"Cr": 0.004}}}, "ground_state": {"method": "r²SCAN+U", "program": "dft", "energy_above_hull_meV_per_atom": 12, "magnetic_order": "ferromagnetic"}, "notes_on_the_results": {"notes": ["These values may be far off, even in sign, since it is an insulator whose Cr has 4 of one spin's d orbitals, and none of the other's, over 80% full.", "Spin–orbit coupling is added to the collinear state by second variation. In r²SCAN the spin moments within atomic spheres are Cr 3.58 μB. This calculation leaves out the U, so its moments and gap differ from the ground state's. Without spin–orbit coupling, and on a rough k-mesh, the gap is about 0.7 eV.", "The easy axis comes out as c. Spins at right angles to it, along a, cost 0.144 meV per magnetic atom more, so K = 0.070 MJ/m³. In our tests on insulators semilocal functionals have missed by as much as this K, so which direction is easiest is in some doubt.", "In meV per magnetic atom, the energy along a less that along c is made of +0.142 from spin–orbit coupling in second variation and +0.002 from the dipolar fields between the atoms (without a sample's shape). Half the change in each element's spin–orbit energy is Li +0.000, Cr +0.219, Br −0.075. That splits what two elements cause together equally between them, and would add up to the first part if second order were exact.", "Orbital moments are means over a site's atoms, projected on orthogonalised (Löwdin) atomic orbitals, in second variation, and positive where parallel to the atom's spin.", "The anisotropy field 2|K|/M would be 1.25 T and the hardness 2.10, but no field, magnetic hardness or energy product is given as a value where μ₀M is under 0.2 T.", "The dipolar part is summed over the spin density of the run without spin–orbit coupling. It leaves out each atom's field on itself, taking an atom to be all the points that lie nearest to it. With touching spheres as the atoms, it would be +0.006 meV per magnetic atom, in place of +0.002.", "In its projected form, r²SCAN sees the spin density only along the direction that is being tested, so a tilt of the spins away from that direction has no exchange field.", "The finest k-mesh has 600 points, with a smearing of 0.05 eV. The directions are compared by their free energies at that smearing. The PAW data and the cutoff, of 528 eV, are the defaults of the DFT code.", "The anisotropy is for 0 K, and includes the dipolar energy. We haven't tested the orbital moments against measurements. The anisotropy belongs to the distorted crystal, and can be quite different in space group Fm-3m, with which the relaxation began.", "The remaining notes are on the crystal's structure and ground state.", "The crystal's relaxation began in space group Fm-3m with 15 atoms in the primitive cell, and didn't keep that symmetry."]}, "run_times": {"this_property": ["r²SCAN single point, 2 runs (15 atoms, spin-polarised): 18 s (3×3×3 k-mesh) and 22 s (75 k-points) on 4 vCPUs (Intel Xeon).", "NumPy and SciPy, dipolar sum over the spin density: 24 s on 4 vCPUs (Intel Xeon).", "r²SCAN single point with force-theorem magnetic anisotropy, continued from the converged state (15 atoms, 75 k-points, 600-point k-mesh for the non-self-consistent bands, spin-polarised): 2.9 min on 4 vCPUs (Intel Xeon).", "Together these used 16 vCPU-minutes."]}}